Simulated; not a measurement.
{"formula": "PdSi3P2", "space_group": "P1", "property": "spin–orbit splittings at the band edges", "method": {"name": "r²SCAN with spin–orbit coupling", "program": "dft", "known_error": "In our tests on 11 semiconductors with no atom heavier than tellurium, r²SCAN's split-off energies were typically 5% under the measured ones (in Carrier and Wei, arXiv:cond-mat/0403409), while its gaps are usually too narrow, and its spin splittings have had only one test against measurement (Sakano et al., arXiv:1205.3005)."}, "notes": ["The bands, and so the gap, were made self-consistent with spin–orbit coupling, with no atom moved.", "Coordinates of k are in the reciprocal axes of the conventional cell."], "caution": "Some of these results are doubtful; see the notes after them.", "structure": {"cell": {"a": 4.85, "b": 5.545, "c": 8.098, "alpha": 91.87, "beta": 93.23, "gamma": 108.1}, "sites": [["Pd", "1a", 0, 0, 0], ["Pd", "1a", 0.1436, 0.2787, 0.4409], ["Si", "1a", 0.2051, 0.736, 0.8371], ["Si", "1a", 0.32, 0.0296, 0.2464], ["Si", "1a", 0.4994, 0.3067, 0.6749], ["Si", "1a", 0.7111, 0.6155, 0.111], ["Si", "1a", 0.8085, 0.2443, 0.1962], ["Si", "1a", 0.8124, 0.8882, 0.5132], ["P", "1a", 0.3404, 0.4058, 0.921], ["P", "1a", 0.4399, 0.6766, 0.3257], ["P", "1a", 0.6425, 0.9798, 0.7578], ["P", "1a", 0.9401, 0.5543, 0.6038]], "relaxed_in": "r²SCAN", "starting_structure": "a calculated one from the Alexandria database"}, "values": {"r²SCAN_gap_without_the_coupling_eV": 0.11, "r²SCAN_gap_with_the_coupling_eV": 0.11, "valence_top_at": "near k = (0.41, −0.63, 0.2)", "conduction_bottom_at": "Γ", "valence_spin_splitting_meV": 11, "conduction_spin_splitting_meV": 0, "conduction_spin_splitting_coefficient_α_eV_Å": 0.06}, "ground_state": {"method": "r²SCAN", "program": "dft", "energy_above_hull_meV_per_atom": 7, "magnetic_order": "none"}, "notes_on_the_results": {"notes": ["r²SCAN's gap with the coupling, 0.11 eV, is well under HSE06's with spin–orbit coupling, 0.35, which can make the spin splittings many times too large.", "Without the coupling, neither edge is a threefold level that lies clear of the other bands, so no split-off energy is given.", "Spins at the valence edge: the band's two branches lie 11 meV apart, with their spins roughly along [1 1 −1]. The edge is a valley away from the k-points at which time reversal makes them meet, so it has no linear coefficient. Of such points the band comes nearest to the edge at the zone-boundary point k = (0.5, −0.5, 0), 75 meV lower, near which its branches part by 2αk, with α of 0.12 eV Å roughly along [3 1 3] and next to nothing across it.", "Spins at the conduction edge: the band's two branches lie within 1 meV of each other. Near Γ they part by 2αk, with a linear coefficient α of 0.06 eV Å roughly along [2 −1 −2], under 0.05 roughly along [1 3 −1], and next to nothing at right angles to both. The spins mix Rashba's pattern with a radial one. Their component along any one axis makes up at most 89% of their squared length, with each direction of k weighted by its splitting squared. Rashba's pattern makes up 39% of the spins' squared length, with the same weights.", "The remaining notes are on the crystal's structure and ground state.", "In r²SCAN, a gap as narrow as this crystal's is often half the real one, or less."]}, "run_times": {"this_property": ["r²SCAN+SOC single point with band energies (12 atoms, 80 k-points, with a search for the band edges over many further k-points): 44 s on 16 vCPUs (AMD EPYC)."]}}